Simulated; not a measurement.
{"material": "amorphous SiO₂/largely crystalline HfO₂ with an oxide layer of 50% Tm and 50% Y", "family": "dipole layers between amorphous silica and largely crystalline hafnia", "design": {"dopant": "Y", "codopant": "Tm", "share": 50}, "added_cations_1e14_per_cm2": {"Tm": 3.63, "Y": 3.63}, "method": "Learned potentials made this structure. NEP89 quenched the two films, and PET-MAD relaxed them, and then, with every mass set to 25 u, melted the middle of the stack at 5000 K, held it at 3200 K for 4.5 ps, cooled it to 1400 K in 9 ps and then to 100 K, and relaxed it. r²SCAN in our DFT code at 500 eV (PAW, Γ point, dipole correction) then relaxed it for up to 12 steps, towards 0.12 eV/Å. Atoms tagged 0 stayed where the potentials put them, and those tagged 2 moved as one body. The undoped stacks' and crystalline oxides' values were calculated beforehand in our DFT code, with the same PAW files. A threshold shift is the vacuum step of a blank, which is the same stack with a layer of HfO₂, less this stack's. The learned potential is poor for open 4f shells, so it melted Lu in place of Tm, and only the DFT relaxation tells the two apart. There Tm is trivalent, with its 4f electrons held in the core, so their levels are left out of the gap.", "check_against_measurements": "This method missed its check: for six elements, differences between mean shifts were 0.32 V off, where 0.25 was allowed and predicting no change gives 0.44. That supports a large change's direction, and not its size. The other quantities are unchecked. No measured shift was compared for Tm. Measured with Y alone, in other stacks: −0.14 V for 0.1 nm of its oxide, and −0.22 V for 0.7 nm (Zheng et al., IEEE Transactions on Electron Devices, 2022).", "limits": "There is no silicon channel, gate metal or fixed charge, and the layer was put at the interface by hand. The potentials have no explicit long-range electrostatics. PET-MAD's energies favour large dipoles more than r²SCAN's do, so it probably exaggerates differences between layers. The slab's free faces can set its gap. The melt's height is fixed by an assumed volume for each oxide, which the added thickness mostly repeats.", "note": "This is one small glass. Its step scatters from glass to glass by 0.6 to 1.2 V, depending on the layer, so only the mean of many is a prediction. A state's shares are as our DFT code divides it among the atoms, and another division would give other shares.", "caution": "Some of these results are doubtful; see the notes after them.", "zero_of_the_shifts": "The blank only adds HfO₂ to HfO₂, which should shift nothing, yet its vacuum step lies 0.26 ± 0.05 V from that of the stack with no layer, for an unknown cause. So the zero of these shifts is unsure by about that much, and those from the blank were mostly more negative than the measured ones.", "threshold_shift_of_all_cells_V": {"mean": -0.305, "standard_error": 0.077, "cells": 127, "mean_from_the_stack_with_no_layer": -0.043}, "r2SCAN": {"vacuum_step_hafnia_less_silica_eV": -3.69, "slab_gap_eV": 2.343, "highest_filled_state_shares": {"Si": 0.03, "O": 0.95, "Hf": 0.0, "Tm": 0.02, "Y": 0.0}, "lowest_empty_state_shares": {"Si": 0.0, "O": 0.39, "Hf": 0.6, "Tm": 0.0, "Y": 0.0}, "threshold_shift_V": 2.085, "largest_force_left_eV_per_angstrom": 0.506, "dopants": {"Tm": {"effective_coordination_number": 5.07, "oxygen_bond_angstrom": 2.205, "share_of_its_oxygens_on_Si": 0.63, "share_of_its_oxygens_on_Hf": 0.37}, "Y": {"effective_coordination_number": 4.88, "oxygen_bond_angstrom": 2.256, "share_of_its_oxygens_on_Si": 0.44, "share_of_its_oxygens_on_Hf": 0.56}}, "Si_O_Si_bridges": 38, "oxygens_on_one_Si": 20, "O_O_bonds": 0}, "structure_from_the_learned_potentials": {"cell_angstrom": [10.5, 10.5, 30.0], "elements": "Si Si O O Si O O Si O Si Si Si O O O O Si Si O O O O Si O O O O O Si O Si O O O O O Si O Si O Si O O O O O O O O O Si O Si Si Si Si O Si O O O O O Si Si O O O O O O Si O Hf O Hf O O O O O O O O O Hf O Hf Hf O O O O O O Hf Hf O Hf Hf O O O O O O Hf Hf O Hf Hf Hf O O Hf O Hf O O Hf O Hf O O Hf Hf O Hf O O O O O O Hf O O O O Hf O Hf O O O O Tm O Y Tm O O O O O O O Y Tm Y Tm O Y O", "tags": "01100001000110100010110101011010010101101011100000010111000111101101010122212111112121121221121211112112222111212221222222221211222111221122111111111111111111111111", "positions_angstrom": [[4.136, 7.156, 6.679], [9.384, 4.921, 17.368], [6.501, 6.054, 11.958], [8.192, 3.64, 8.998], [0.783, 10.255, 6.331], [3.46, 0.611, 9.364], [5.888, 6.121, 8.898], [3.473, 3.914, 10.196], [10.328, 5.417, 8.276], [1.398, 2.364, 6.825], [1.23, 7.497, 6.25], [8.613, 10.034, 13.679], [10.305, 9.81, 13.925], [1.045, 3.868, 6.401], [1.216, 0.883, 10.51], [9.166, 0.664, 9.196], [3.33, 0.616, 7.756], [4.938, 7.411, 9.295], [4.188, 6.466, 13.29], [4.761, 0.127, 7.217], [7.491, 3.672, 11.46], [6.395, 7.029, 17.308], [5.347, 4.935, 7.876], [3.211, 0.274, 12.139], [4.253, 4.158, 8.785], [8.372, 1.13, 13.8], [7.31, 9.97, 7.432], [9.471, 7.477, 9.747], [0.608, 8.365, 13.7], [4.71, 5.647, 6.56], [8.781, 3.711, 10.504], [0.608, 2.029, 8.206], [0.932, 1.259, 5.696], [2.578, 2.447, 13.482], [3.703, 7.352, 8.238], [1.26, 6.493, 10.305], [5.804, 9.42, 7.501], [5.774, 4.035, 13.578], [4.854, 6.242, 11.875], [8.168, 1.87, 7.051], [10.5, 1.495, 9.637], [9.794, 10.191, 6.928], [9.947, 6.418, 17.197], [4.124, 4.894, 11.316], [7.98, 9.428, 15.053], [0.265, 6.257, 5.807], [1.03, 7.616, 7.88], [5.348, 8.243, 6.433], [2.071, 10.156, 7.35], [5.714, 8.797, 9.004], [7.937, 3.423, 7.424], [9.874, 2.549, 10.679], [8.584, 0.428, 7.675], [2.823, 1.047, 10.769], [0.946, 5.081, 11.05], [3.186, 0.994, 13.616], [6.418, 3.913, 7.247], [10.377, 4.962, 6.714], [2.784, 7.264, 5.823], [4.564, 7.439, 10.841], [9.87, 0.955, 16.375], [9.75, 4.992, 10.914], [7.407, 3.801, 20.659], [0.256, 6.779, 9.045], [7.007, 4.586, 12.748], [1.093, 8.159, 15.293], [2.973, 2.084, 7.127], [10.075, 7.19, 13.262], [0.846, 8.879, 5.48], [8.362, 5.081, 13.438], [8.918, 4.305, 6.469], [0.517, 3.503, 19.54], [3.551, 0.314, 24.456], [10.171, 7.312, 22.992], [6.037, 2.062, 22.692], [8.347, 5.698, 20.46], [6.035, 5.561, 22.699], [4.211, 7.312, 20.795], [3.688, 2.903, 16.296], [2.268, 0.569, 20.365], [8.213, 4.959, 18.525], [2.391, 7.021, 17.698], [0.786, 9.06, 22.7], [2.078, 0.436, 17.442], [0.784, 5.562, 22.705], [0.731, 10.132, 16.03], [10.359, 2.019, 19.295], [2.258, 2.063, 24.084], [6.058, 0.359, 18.996], [8.8, 3.811, 24.461], [8.761, 2.067, 22.496], [3.908, 5.958, 15.863], [4.748, 0.338, 20.85], [3.514, 2.069, 22.5], [4.542, 8.71, 16.022], [10.171, 3.812, 22.989], [3.563, 2.064, 20.408], [1.515, 5.936, 19.925], [0.779, 0.084, 19.115], [8.49, 2.003, 20.35], [6.036, 9.061, 22.697], [0.068, 9.178, 17.82], [7.414, 2.033, 18.644], [3.512, 9.06, 22.503], [3.549, 3.811, 24.458], [8.758, 5.561, 22.504], [2.257, 5.56, 24.089], [3.496, 9.184, 20.349], [2.4, 0.156, 14.866], [8.274, 8.959, 20.374], [2.257, 9.06, 24.087], [0.699, 7.314, 18.592], [8.8, 0.314, 24.451], [8.798, 7.312, 24.462], [7.506, 9.06, 24.085], [9.707, 7.336, 20.329], [10.174, 0.312, 22.984], [6.359, 3.81, 24.51], [3.508, 5.561, 22.502], [7.508, 2.063, 24.081], [3.548, 7.311, 24.457], [4.924, 0.312, 22.986], [6.361, 0.314, 24.51], [1.108, 3.81, 24.516], [3.342, 5.556, 20.375], [7.506, 5.56, 24.087], [2.127, 3.407, 19.749], [3.96, 0.973, 16.313], [1.111, 0.313, 24.51], [1.108, 7.314, 24.52], [6.358, 7.312, 24.513], [1.584, 4.766, 15.249], [9.018, 4.03, 16.087], [1.65, 8.78, 19.761], [4.92, 3.811, 22.985], [8.76, 9.058, 22.502], [9.847, 10.494, 20.666], [4.321, 5.296, 18.612], [0.786, 2.064, 22.697], [4.921, 7.31, 22.986], [3.591, 2.476, 10.877], [4.486, 7.136, 17.352], [7.186, 7.241, 20.625], [4.587, 3.854, 20.849], [1.274, 4.927, 12.599], [10.053, 3.983, 20.775], [3.224, 7.804, 14.588], [0.278, 4.255, 18.119], [6.07, 3.852, 18.907], [10.336, 5.208, 14.185], [1.988, 8.356, 12.943], [1.855, 4.093, 10.101], [4.612, 0.975, 14.422], [8.26, 9.166, 12.375], [4.67, 9.254, 18.744], [5.945, 0.563, 16.887], [7.327, 0.366, 20.676], [2.502, 4.633, 17.076], [6.73, 8.954, 16.559], [3.532, 4.266, 14.01], [8.604, 7.26, 11.652], [4.723, 2.006, 18.802], [8.116, 1.837, 15.749], [7.538, 9.445, 18.574]]}, "structure_after_r2SCAN": {"cell_angstrom": [10.5, 10.5, 30.0], "elements": "Si Si O O Si O O Si O Si Si Si O O O O Si Si O O O O Si O O O O O Si O Si O O O O O Si O Si O Si O O O O O O O O O Si O Si Si Si Si O Si O O O O O Si Si O O O O O O Si O Hf O Hf O O O O O O O O O Hf O Hf Hf O O O O O O Hf Hf O Hf Hf O O O O O O Hf Hf O Hf Hf Hf O O Hf O Hf O O Hf O Hf O O Hf Hf O Hf O O O O O O Hf O O O O Hf O Hf O O O O Tm O Y Tm O O O O O O O Y Tm Y Tm O Y O", "tags": "01100001000110100010110101011010010101101011100000010111000111101101010122212111112121121221121211112112222111212221222222221211222111221122111111111111111111111111", "positions_angstrom": [[4.136, 7.156, 6.679], [9.612, 4.861, 17.207], [6.489, 6.046, 11.939], [8.192, 3.64, 8.998], [0.783, 10.255, 6.331], [3.46, 0.611, 9.364], [5.888, 6.121, 8.898], [3.491, 3.897, 10.192], [10.328, 5.417, 8.276], [1.398, 2.364, 6.825], [1.23, 7.497, 6.25], [8.848, 10.229, 13.418], [10.502, 9.922, 13.718], [1.045, 3.868, 6.401], [1.21, 0.844, 10.505], [9.166, 0.664, 9.196], [3.33, 0.616, 7.756], [4.938, 7.411, 9.295], [4.266, 6.343, 13.346], [4.761, 0.127, 7.217], [7.59, 3.698, 11.493], [6.805, 7.102, 17.136], [5.347, 4.935, 7.876], [3.195, 0.286, 12.151], [4.253, 4.158, 8.785], [8.702, 1.341, 13.326], [7.31, 9.97, 7.432], [9.502, 7.511, 9.746], [0.753, 8.442, 13.672], [4.71, 5.647, 6.56], [8.831, 3.715, 10.472], [0.608, 2.029, 8.206], [0.932, 1.259, 5.696], [2.674, 2.538, 13.465], [3.703, 7.352, 8.238], [1.292, 6.494, 10.281], [5.804, 9.42, 7.501], [6.118, 3.995, 13.721], [4.84, 6.222, 11.875], [8.168, 1.87, 7.051], [10.509, 1.479, 9.622], [9.794, 10.191, 6.928], [10.196, 6.356, 17.114], [4.182, 4.818, 11.36], [8.132, 9.998, 14.904], [0.265, 6.257, 5.807], [1.03, 7.616, 7.88], [5.348, 8.243, 6.433], [2.071, 10.156, 7.35], [5.714, 8.797, 9.004], [7.937, 3.423, 7.424], [9.922, 2.56, 10.658], [8.584, 0.428, 7.675], [2.811, 1.036, 10.76], [0.971, 5.067, 10.989], [3.243, 1.062, 13.584], [6.418, 3.913, 7.247], [10.377, 4.962, 6.714], [2.784, 7.264, 5.823], [4.525, 7.404, 10.841], [10.025, 1.157, 16.184], [9.785, 5.012, 10.835], [7.65, 3.756, 20.539], [0.256, 6.779, 9.045], [7.163, 4.681, 12.729], [0.979, 8.31, 15.334], [2.973, 2.084, 7.127], [10.224, 7.288, 13.204], [0.846, 8.879, 5.48], [8.503, 5.382, 13.289], [8.918, 4.305, 6.469], [0.718, 3.472, 19.388], [3.758, 0.268, 24.322], [10.378, 7.266, 22.859], [6.244, 2.017, 22.559], [8.627, 5.658, 20.29], [6.242, 5.516, 22.566], [4.406, 7.25, 20.688], [3.726, 2.949, 16.272], [2.492, 0.497, 20.36], [8.44, 4.862, 18.359], [2.649, 7.159, 17.243], [0.993, 9.015, 22.566], [2.214, 0.499, 17.429], [0.99, 5.517, 22.572], [0.819, 10.289, 15.952], [10.557, 1.983, 19.246], [2.465, 2.017, 23.951], [6.252, 0.293, 18.863], [9.006, 3.765, 24.327], [8.967, 2.022, 22.363], [4.435, 5.656, 15.952], [4.975, 0.307, 20.719], [3.72, 2.024, 22.367], [4.772, 8.482, 15.875], [10.378, 3.766, 22.856], [3.757, 2.018, 20.272], [1.846, 5.905, 19.439], [1.018, 0.078, 19.078], [8.677, 1.92, 20.228], [6.243, 9.016, 22.563], [0.179, 9.276, 17.789], [7.575, 1.968, 18.571], [3.718, 9.014, 22.37], [3.756, 3.766, 24.325], [8.964, 5.515, 22.37], [2.464, 5.515, 23.955], [3.728, 9.134, 20.228], [2.495, 0.297, 14.886], [8.532, 8.904, 20.166], [2.464, 9.015, 23.954], [1.014, 7.399, 18.28], [9.006, 0.269, 24.317], [9.005, 7.266, 24.329], [7.713, 9.015, 23.951], [9.977, 7.276, 20.178], [10.381, 0.267, 22.85], [6.565, 3.765, 24.376], [3.715, 5.515, 22.369], [7.715, 2.017, 23.947], [3.755, 7.265, 24.324], [5.131, 0.267, 22.852], [6.568, 0.268, 24.376], [1.315, 3.765, 24.382], [3.553, 5.482, 20.268], [7.713, 5.515, 23.954], [2.319, 3.371, 19.672], [4.041, 1.032, 16.273], [1.318, 0.267, 24.377], [1.315, 7.268, 24.386], [6.565, 7.267, 24.379], [1.979, 5.316, 15.113], [9.298, 4.108, 15.83], [1.908, 8.739, 19.596], [5.127, 3.766, 22.851], [8.967, 9.012, 22.368], [10.063, 10.474, 20.602], [4.564, 5.286, 18.574], [0.993, 2.018, 22.563], [5.128, 7.264, 22.853], [3.586, 2.46, 10.878], [4.913, 7.034, 17.274], [7.449, 7.203, 20.456], [4.814, 3.782, 20.734], [1.285, 4.882, 12.53], [10.317, 4.045, 20.625], [3.09, 7.324, 14.861], [0.468, 4.106, 17.916], [6.296, 3.778, 18.802], [10.515, 5.325, 14.117], [2.219, 8.25, 13.133], [1.885, 4.095, 10.039], [4.69, 1.098, 14.377], [8.352, 9.173, 12.336], [4.9, 9.17, 18.647], [6.006, 0.506, 16.792], [7.54, 0.269, 20.563], [2.7, 4.741, 17.019], [6.883, 9.037, 16.268], [3.939, 4.159, 14.06], [8.678, 7.216, 11.646], [4.884, 1.966, 18.66], [8.298, 1.873, 15.278], [7.726, 9.426, 18.404]]}, "notes_on_the_results": {"known_limit": "Where our DFT code holds a lanthanide's 4f shell in the core, it uses pslibrary's PAW files with an added f projector. That projector was set by agreement with VASP, so a repeat in VASP isn't wholly independent. "}, "run_times": ["melt and quench of 2 cells with the learned potential PET-MAD, 64 runs (164 atoms): 2,358 to 5,002 s each on 4 vCPUs (AMD EPYC, Intel Xeon).", "r²SCAN relaxation in our DFT code, 128 runs (164 atoms): 153 to 1,364 s each on 16 vCPUs (AMD EPYC, Intel Xeon).", "HSE06 single point in our DFT code, 4 runs (164 atoms): 832 to 1,126 s each on 16 vCPUs (AMD EPYC, Intel Xeon)."]}